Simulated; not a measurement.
{"formula": "C16H15AgN4O3S", "space_group": "P-1", "property": "band gap under pressure", "method": {"name": "r²SCAN+rVV10, from cells of slightly less and more volume with the shape and atoms relaxed, at 0 K", "program": "dft", "known_error": "In our tests of r²SCAN on nine mostly stiff crystals without moments, the gap's dE/d ln V was on average 1.0 eV from the measured one and its dE/dP 7 meV per GPa, though a soft crystal's error per GPa can be many times that."}, "notes": ["Its molecules, chains or layers are only weakly bound to one another, so the modulus, and any slope per GPa, is rough.", "The remaining notes are on the crystal's structure and ground state.", "r²SCAN+rVV10 puts Cu's and Ag's filled d levels too high, so such a compound's gap is typically 0.6 to 1.1 eV too narrow, and can close."], "structure": {"cell": {"a": 6.834, "b": 9.959, "c": 12.676, "alpha": 89.19, "beta": 100.85, "gamma": 96.14}, "sites": [["Ag", "2i", 0.0749, 0.0782, 0.1959], ["C", "2i", 0.0732, 0.3935, 0.3121], ["C", "2i", 0.0794, 0.5259, 0.3426], ["C", "2i", 0.0906, 0.4015, 0.6835], ["C", "2i", 0.1105, 0.6683, 0.7441], ["C", "2i", 0.1245, 0.6501, 0.0893], ["C", "2i", 0.2343, 0.9072, 0.4362], ["C", "2i", 0.2769, 0.8175, 0.5185], ["C", "2i", 0.2703, 0.4596, 0.7402], ["C", "2i", 0.2827, 0.5962, 0.7709], ["C", "2i", 0.3637, 0.9223, 0.3619], ["C", "2i", 0.3783, 0.1109, 0.7164], ["C", "2i", 0.4447, 0.7424, 0.5285], ["C", "2i", 0.4337, 0.6915, 0.8232], ["C", "2i", 0.4275, 0.2445, 0.5436], ["C", "2i", 0.4496, 0.9391, 0.8603], ["C", "2i", 0.4676, 0.1533, 0.6292], ["O", "2i", 0.07, 0.1562, 0.8605], ["O", "2i", 0.1398, 0.2355, 0.0466], ["O", "2i", 0.1782, 0.8968, 0.0254], ["N", "2i", 0.1546, 0.7976, 0.7774], ["N", "2i", 0.3495, 0.8075, 0.8247], ["N", "2i", 0.3525, 0.0042, 0.2761], ["N", "2i", 0.4908, 0.0191, 0.7691], ["H", "2i", 0.0092, 0.573, 0.1059], ["H", "2i", 0.0736, 0.2965, 0.6592], ["H", "2i", 0.1069, 0.9655, 0.428], ["H", "2i", 0.181, 0.8035, 0.5776], ["H", "2i", 0.1937, 0.6181, 0.0244], ["H", "2i", 0.2021, 0.3367, 0.3304], ["H", "2i", 0.2173, 0.5775, 0.3871], ["H", "2i", 0.237, 0.6725, 0.1617], ["H", "2i", 0.2501, 0.1383, 0.7465], ["H", "2i", 0.3005, 0.303, 0.5352], ["H", "2i", 0.351, 0.9904, 0.9004], ["H", "2i", 0.3984, 0.4023, 0.7607], ["H", "2i", 0.4091, 0.0744, 0.0866], ["H", "2i", 0.4107, 0.3128, 0.1407], ["H", "2i", 0.4694, 0.6723, 0.5947], ["S", "2i", 0.0149, 0.8007, 0.0488]], "relaxed_in": "r²SCAN+rVV10", "starting_structure": "a measured one from the Crystallography Open Database"}, "values": {"gap_slope_with_pressure_meV_per_GPa": -148, "gap_slope_with_log_volume_eV": 1.58, "least_direct_gap_slope_with_log_volume_eV": 1.49, "hydrostatic_bulk_modulus_GPa": 10.7}, "ground_state": {"method": "r²SCAN+rVV10", "program": "dft", "energy_above_hull_meV_per_atom": 260, "band_gap_eV": 2.49, "magnetic_order": "none"}, "notes_on_the_results": {"notes": ["With 2% less and more volume (steps of 0.02 in ln V), and the shape and atoms relaxed, the pressure changes by +0.24 and −0.19 GPa, which is a bulk modulus of 10.7 GPa. Each 1% of volume changes a by 0.08%, b by 0.69% and c by 0.21%, and the angles too.", "The r²SCAN+rVV10 gap changes by −32 meV when squeezed and by +31 meV when stretched, so dE/d ln V is 1.58 eV and dE/dP is −147.8 meV per GPa.", "The least direct gap changes by −30 meV when squeezed and by +29 meV when stretched, so its dE/d ln V is 1.49 eV and its dE/dP is −138.5 meV per GPa."]}, "run_times": {"this_property": ["r²SCAN+rVV10 relaxation in a fixed cell, 11 runs (80 atoms, 60 k-points): from 61 s (1 step) to 4.9 min (10 steps) on 16 vCPUs (Intel Xeon), summing to 37 min.", "r²SCAN+rVV10 single point with band energies, 3 runs (80 atoms, bands at 54 k-points): from 45 s to 56 s (both of those: 16 k-points) on 16 vCPUs (Intel Xeon), summing to 2.5 min.", "Together these used 10 vCPU-hours."]}}